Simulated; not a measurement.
{"material": "amorphous SiO₂/largely crystalline HfO₂ with an oxide layer of 50% Ca and 50% La, at 3.6×10¹⁴ cations/cm²", "family": "thinner and thicker dipole layers between amorphous silica and largely crystalline hafnia", "design": {"dopant": "Ca", "codopant": "La", "share": 50, "cations": 4}, "added_cations_1e14_per_cm2": {"Ca": 1.81, "La": 1.81}, "method": "Learned potentials made this structure. NEP89 quenched the two films, and PET-MAD relaxed them, and then, with every mass set to 25 u, melted the middle of the stack at 5000 K, held it at 3200 K for 4.5 ps, cooled it to 1400 K in 9 ps and then to 100 K, and relaxed it. r²SCAN at 500 eV (PAW, Γ point, dipole correction) then relaxed it for up to 12 steps, towards 0.12 eV/Å. Atoms tagged 0 stayed where the potentials put them, and those tagged 2 moved as one body. The undoped stacks' and crystalline oxides' values were calculated beforehand in the DFT code, with the same PAW files. A threshold shift is the vacuum step of a blank, which is the same stack with a layer of HfO₂, less this stack's. The blank's layer has as many cations as this one. What HSE06 adds to the blank is taken from a blank with eight. No cell was tested for whether bonds still join the silica to the hafnia.", "check_against_measurements": "At this dose the method failed its check. With La, Al and Y, mean shifts from the blank were 0.165 V off, where predicting no shift gives 0.166, though the three came out in the measured order. From the stack with no layer, which wasn't the check's zero, they were 0.05 V off. The measured values were interpolated or scaled from other doses, and the other elements and quantities are unchecked at this one. No measured shift was compared for Ca. Measured with La alone, in other stacks: −55 mV for each 10¹⁴/cm² (Suarez-Segovia et al., IEEE Electron Device Letters), and −0.35 V from a cap of unknown dose (Sato et al., VLSI Symposium 2008).", "limits": "There is no silicon channel, gate metal or fixed charge, and the layer was put at the interface by hand. The potentials have no explicit long-range electrostatics. PET-MAD's energies favour large dipoles more than r²SCAN's do, so it probably exaggerates differences between layers. The slab's free faces can set its gap. The melt's height is fixed by an assumed volume for each oxide, which the added thickness mostly repeats.", "note": "This is one small glass. Its step scatters from glass to glass by 0.6 to 1.2 V, depending on the layer, so only the mean of many is a prediction. A state's shares are as the DFT code divides it among the atoms, and another division would give other shares.", "zero_of_the_shifts": "The blank only adds HfO₂ to HfO₂, which should shift nothing, yet its vacuum step lies 0.21 ± 0.05 V from that of the stack with no layer, for an unknown cause. So the zero of these shifts is unsure by about that much, and those from the blank were mostly more negative than the measured ones.", "threshold_shift_of_all_cells_V": {"mean": -0.35, "standard_error": 0.078, "cells": 127, "mean_from_the_stack_with_no_layer": -0.136}, "r2SCAN": {"vacuum_step_hafnia_less_silica_eV": -0.633, "slab_gap_eV": 4.035, "highest_filled_state_shares": {"O": 0.94, "Si": 0.03, "Hf": 0.02, "Ca": 0.0, "La": 0.01}, "lowest_empty_state_shares": {"O": 0.55, "Si": 0.05, "Hf": 0.24, "Ca": 0.07, "La": 0.09}, "threshold_shift_V": -0.052, "largest_force_left_eV_per_angstrom": 0.111, "dopants": {"Ca": {"effective_coordination_number": 3.72, "oxygen_bond_angstrom": 2.27, "share_of_its_oxygens_on_Si": 0.78, "share_of_its_oxygens_on_Hf": 0.33}, "La": {"effective_coordination_number": 5.8, "oxygen_bond_angstrom": 2.447, "share_of_its_oxygens_on_Si": 0.36, "share_of_its_oxygens_on_Hf": 0.73}}, "Si_O_Si_bridges": 43, "oxygens_on_one_Si": 10, "O_O_bonds": 0}, "structure_from_the_learned_potentials": {"cell_angstrom": [10.5, 10.5, 28.0], "elements": "O O O Si O Si Si Si O O O O O O Si O Si Si O O O O O O Si O Si O O Si Si Si O Si O O O Si Si O O O O O O O O Si O O O Si O Si O O O O O O Si O Si O Si O Si O Si O Si O O O O O O O Hf O O O O O O Hf Hf Hf O Hf O Hf O O Hf O O O O O O O O O O Hf O O Hf O O O O Hf O Hf Hf O O O O Hf O Hf O O Hf O O O Hf Hf O O Hf Hf Hf Hf O Hf Hf O O Hf O Ca La La Ca O O O O", "tags": "101000111111111001111000110001010101111100111011101011100000001001110000112112112122122211111222121211211222112211112222212112211111212222212221111111111", "positions_angstrom": [[4.678, 8.315, 12.015], [4.009, 0.845, 5.892], [7.867, 4.739, 13.105], [4.506, 9.771, 6.007], [3.148, 3.468, 6.359], [2.521, 4.906, 6.956], [2.95, 4.514, 9.797], [8.363, 3.1, 9.202], [4.64, 0.339, 12.089], [2.45, 5.844, 10.612], [9.484, 6.136, 11.648], [9.528, 8.813, 12.584], [5.039, 5.98, 11.044], [1.036, 7.016, 12.732], [4.75, 6.759, 12.425], [4.399, 2.02, 8.252], [7.486, 9.611, 6.198], [5.302, 3.233, 9.016], [2.926, 2.329, 12.239], [5.8, 4.787, 8.618], [6.998, 9.589, 12.411], [7.993, 0.663, 6.057], [10.472, 0.589, 6.441], [8.596, 8.468, 5.784], [5.559, 9.618, 11.614], [7.401, 5.764, 10.416], [9.773, 7.464, 6.34], [3.448, 8.718, 5.296], [9.188, 4.302, 8.469], [1.513, 2.901, 11.678], [3.411, 1.947, 6.954], [8.313, 5.014, 11.546], [0.634, 7.739, 5.45], [1.987, 5.825, 12.146], [2.069, 1.305, 7.612], [0.31, 1.904, 11.721], [3.332, 6.145, 13.041], [8.195, 9.275, 13.527], [2.579, 2.118, 15.276], [8.624, 3.523, 10.794], [2.666, 6.396, 6.248], [0.243, 10.16, 8.837], [8.688, 9.102, 9.933], [1.379, 4.375, 12.56], [3.152, 3.69, 15.408], [9.349, 5.873, 6.267], [5.781, 9.754, 10.007], [10.25, 7.544, 11.83], [0.434, 8.026, 10.439], [8.902, 1.745, 8.335], [5.531, 2.547, 13.081], [9.834, 4.478, 6.98], [6.786, 2.62, 9.262], [4.209, 1.648, 12.931], [1.758, 3.459, 10.117], [1.863, 9.152, 7.136], [10.144, 7.732, 7.916], [6.03, 9.548, 5.425], [9.42, 3.087, 6.175], [0.948, 4.583, 7.129], [9.185, 1.55, 6.735], [3.348, 5.159, 8.313], [5.973, 6.018, 9.701], [7.209, 9.273, 7.761], [2.166, 7.961, 6.021], [4.277, 3.64, 10.212], [10.025, 8.696, 9.227], [7.961, 7.972, 14.45], [1.078, 0.036, 7.497], [4.611, 9.432, 7.604], [5.838, 8.989, 8.559], [5.655, 7.423, 8.947], [8.341, 4.281, 18.843], [3.392, 9.412, 17.068], [1.709, 4.238, 22.652], [6.156, 4.448, 15.485], [0.725, 5.9, 16.957], [4.148, 0.729, 22.702], [7.103, 6.223, 14.995], [8.399, 7.672, 18.856], [1.744, 2.492, 20.695], [8.505, 0.207, 14.222], [1.708, 0.738, 22.648], [6.961, 7.733, 22.653], [0.655, 0.637, 18.974], [5.586, 4.232, 21.179], [0.337, 4.235, 21.177], [8.254, 5.981, 22.277], [0.598, 4.34, 19.093], [7.189, 2.507, 18.413], [5.597, 2.307, 17.002], [2.07, 5.858, 18.565], [3.09, 7.628, 18.858], [4.151, 4.231, 22.703], [5.585, 0.73, 21.18], [9.398, 0.734, 22.704], [3.194, 0.658, 19.026], [1.746, 9.483, 20.694], [8.639, 5.969, 16.717], [9.401, 4.233, 22.702], [2.876, 1.664, 16.839], [0.574, 7.682, 19.035], [9.717, 2.486, 20.887], [3.083, 4.059, 18.352], [6.193, 6.711, 16.748], [8.252, 9.481, 22.278], [9.722, 9.486, 20.889], [4.469, 2.481, 20.889], [7.403, 9.587, 18.52], [5.813, 7.631, 19.083], [6.996, 5.984, 20.693], [9.72, 5.984, 20.883], [0.728, 9.147, 16.916], [4.648, 4.202, 16.865], [8.649, 9.236, 16.947], [9.779, 4.271, 17.456], [8.251, 2.483, 22.279], [4.47, 9.48, 20.886], [6.997, 9.478, 20.696], [6.96, 4.235, 22.649], [1.71, 7.732, 22.646], [4.534, 0.583, 17.556], [1.746, 5.98, 20.69], [9.854, 7.712, 17.398], [1.096, 1.788, 14.847], [4.471, 5.981, 20.886], [0.334, 0.737, 21.179], [5.908, 0.79, 19.079], [0.466, 2.704, 17.207], [5.797, 4.427, 18.649], [1.911, 9.443, 18.564], [1.864, 2.332, 18.595], [9.402, 7.731, 22.699], [8.333, 0.882, 18.38], [0.337, 7.732, 21.174], [5.589, 7.73, 21.179], [3.001, 5.98, 22.275], [3.0, 2.483, 22.278], [4.15, 7.73, 22.703], [7.203, 6.056, 18.528], [3.002, 9.48, 22.277], [6.994, 2.482, 20.696], [6.957, 0.732, 22.649], [4.588, 7.828, 17.491], [3.582, 6.095, 16.809], [2.154, 5.641, 15.107], [9.976, 0.692, 16.332], [7.262, 2.708, 14.347], [9.428, 0.387, 11.051], [5.874, 9.524, 17.203], [8.386, 2.912, 16.622], [3.727, 1.256, 14.458], [5.73, 6.591, 13.664]]}, "structure_after_r2SCAN": {"cell_angstrom": [10.5, 10.5, 28.0], "elements": "O O O Si O Si Si Si O O O O O O Si O Si Si O O O O O O Si O Si O O Si Si Si O Si O O O Si Si O O O O O O O O Si O O O Si O Si O O O O O O Si O Si O Si O Si O Si O Si O O O O O O O Hf O O O O O O Hf Hf Hf O Hf O Hf O O Hf O O O O O O O O O O Hf O O Hf O O O O Hf O Hf Hf O O O O Hf O Hf O O Hf O O O Hf Hf O O Hf Hf Hf Hf O Hf Hf O O Hf O Ca La La Ca O O O O", "tags": "101000111111111001111000110001010101111100111011101011100000001001110000112112112122122211111222121211211222112211112222212112211111212222212221111111111", "positions_angstrom": [[4.583, 8.242, 11.863], [4.009, 0.845, 5.892], [7.936, 4.736, 13.028], [4.506, 9.771, 6.007], [3.148, 3.468, 6.359], [2.521, 4.906, 6.956], [2.952, 4.497, 9.771], [8.366, 3.083, 9.187], [4.532, 0.252, 11.842], [2.406, 5.837, 10.535], [9.549, 6.078, 11.501], [9.516, 8.749, 12.478], [5.009, 5.902, 10.953], [1.029, 6.989, 12.674], [4.732, 6.708, 12.319], [4.399, 2.02, 8.252], [7.486, 9.611, 6.198], [5.304, 3.228, 8.999], [2.931, 2.315, 12.157], [5.795, 4.771, 8.556], [6.895, 9.439, 12.37], [7.993, 0.663, 6.057], [10.472, 0.589, 6.441], [8.596, 8.468, 5.784], [5.498, 9.531, 11.525], [7.394, 5.756, 10.374], [9.773, 7.464, 6.34], [3.448, 8.718, 5.296], [9.188, 4.302, 8.469], [1.517, 2.887, 11.618], [3.411, 1.947, 6.954], [8.341, 4.994, 11.46], [0.634, 7.739, 5.45], [1.971, 5.816, 12.064], [2.069, 1.305, 7.612], [0.281, 1.936, 11.668], [3.329, 6.093, 12.939], [8.153, 9.131, 13.397], [2.694, 1.865, 14.972], [8.628, 3.5, 10.767], [2.666, 6.396, 6.248], [0.243, 10.16, 8.837], [8.702, 9.082, 9.928], [1.394, 4.357, 12.513], [3.216, 3.439, 15.121], [9.349, 5.873, 6.267], [5.833, 9.756, 9.963], [10.271, 7.502, 11.74], [0.482, 8.027, 10.385], [8.902, 1.745, 8.335], [5.637, 2.437, 12.675], [9.834, 4.478, 6.98], [6.788, 2.628, 9.239], [4.279, 1.595, 12.676], [1.753, 3.444, 10.061], [1.863, 9.152, 7.136], [10.144, 7.732, 7.916], [6.03, 9.548, 5.425], [9.42, 3.087, 6.175], [0.948, 4.583, 7.129], [9.185, 1.55, 6.735], [3.348, 5.159, 8.313], [5.968, 5.996, 9.644], [7.209, 9.273, 7.761], [2.166, 7.961, 6.021], [4.272, 3.623, 10.188], [10.037, 8.699, 9.214], [8.009, 7.798, 14.273], [1.078, 0.036, 7.497], [4.611, 9.432, 7.604], [5.838, 8.989, 8.559], [5.655, 7.423, 8.947], [8.454, 4.008, 18.479], [3.512, 9.154, 16.686], [1.82, 3.958, 22.264], [6.178, 4.237, 15.158], [0.818, 5.637, 16.617], [4.259, 0.449, 22.314], [7.213, 5.978, 14.679], [8.518, 7.386, 18.477], [1.855, 2.211, 20.308], [8.482, 0.094, 14.022], [1.819, 0.458, 22.261], [7.072, 7.452, 22.265], [0.768, 0.368, 18.552], [5.697, 3.952, 20.791], [0.448, 3.954, 20.789], [8.365, 5.701, 21.889], [0.702, 4.064, 18.714], [7.302, 2.232, 18.057], [5.732, 2.039, 16.595], [2.181, 5.605, 18.211], [3.211, 7.376, 18.492], [4.262, 3.951, 22.315], [5.696, 0.45, 20.792], [9.509, 0.454, 22.317], [3.321, 0.377, 18.662], [1.857, 9.202, 20.307], [8.749, 5.7, 16.328], [9.512, 3.953, 22.315], [2.982, 1.402, 16.522], [0.692, 7.408, 18.653], [9.828, 2.205, 20.499], [3.189, 3.792, 18.041], [6.288, 6.407, 16.458], [8.363, 9.2, 21.89], [9.833, 9.206, 20.501], [4.58, 2.2, 20.502], [7.508, 9.309, 18.149], [5.931, 7.388, 18.712], [7.107, 5.703, 20.306], [9.831, 5.703, 20.496], [0.858, 8.854, 16.534], [4.736, 3.944, 16.564], [8.78, 8.994, 16.612], [9.886, 4.011, 17.094], [8.362, 2.202, 21.892], [4.581, 9.2, 20.499], [7.108, 9.197, 20.308], [7.071, 3.955, 22.262], [1.821, 7.451, 22.258], [4.652, 0.311, 17.178], [1.858, 5.699, 20.303], [9.967, 7.449, 17.025], [1.26, 1.418, 14.496], [4.582, 5.7, 20.499], [0.446, 0.456, 20.792], [6.022, 0.519, 18.689], [0.608, 2.483, 16.8], [5.907, 4.119, 18.32], [2.038, 9.174, 18.177], [1.972, 2.073, 18.229], [9.513, 7.451, 22.311], [8.446, 0.618, 18.038], [0.448, 7.452, 20.787], [5.7, 7.45, 20.792], [3.112, 5.7, 21.887], [3.111, 2.202, 21.89], [4.261, 7.45, 22.315], [7.313, 5.787, 18.175], [3.113, 9.199, 21.889], [7.105, 2.201, 20.309], [7.068, 0.451, 22.262], [4.704, 7.561, 17.122], [3.672, 5.812, 16.495], [2.19, 5.34, 14.848], [10.112, 0.438, 16.035], [7.252, 2.45, 14.172], [9.494, 0.322, 11.112], [6.0, 9.254, 16.81], [8.496, 2.648, 16.269], [3.956, 1.116, 14.215], [5.749, 6.56, 13.514]]}, "run_times": ["melt and quench of 2 cells with the learned potential PET-MAD, 64 runs (153 atoms): 2,078 to 5,791 s each on 4 vCPUs (AMD EPYC, Intel Xeon).", "r²SCAN relaxation, 127 runs (153 atoms): 92 to 796 s each on 16 vCPUs (AMD EPYC, Intel Xeon).", "HSE06 single point, 4 runs (153 atoms): 467 to 1,190 s each on 16 vCPUs (AMD EPYC, Intel Xeon)."]}